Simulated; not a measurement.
{"material": "Zr₂Ni on CdZnTe₂(001)", "family": "metallic compounds on III–V and II–VI semiconductors", "design": {"semiconductor": "CdZnTe2", "face": "(001)", "contact": "Zr2Ni"}, "name": "Zr₂Ni on CdZnTe₂(001)", "semiconductor": "CdZnTe2", "semiconductor_face": "(001)", "contact": "Zr2Ni", "contact_structure": "relaxed from COD 1539772", "contact_space_group": "I4/mcm", "spin": "none, so any magnetic order is left out", "terminating_element": null, "segregated_element": null, "method": "Periodic cells of alternating semiconductor and contact, each with two interfaces and its own orientation of the contact, which takes the strain. The learned potential PET-MAD chose each cell's endings and arrangement. Our DFT code then relaxed all but the semiconductor's middle in r²SCAN (PAW, 480 eV). A barrier joins r²SCAN's Fermi level to the bulk's HSE06 band edges through the electrostatic potential in that middle, with spin–orbit coupling in the valence edge. It and the interface energy are means of the cell's two interfaces. The interface energy is against the bulk semiconductor and the strained contact, whose strain energy is the learned potential's, at the chemical potentials given, which are in the middle of any range that is left free, and against the pure element for any added atoms. That with no reservoir has each cell at the potentials that favour it least, of those that the two crystals allow with the difference between the two mixed elements held as given. A relaxation has settled once its forces are under 0.12 eV/Å and the next step promises under 0.03 eV, or once they are under 0.35 eV/Å and two steps have gained under 0.03 eV.", "check_against_measurements": {"summary": "This method failed its comparison with measurements on such contacts. Against 47 published barriers of cleanly laid contacts on III–V crystals, nearly all pure metals and two on an antimony-covered face, it was 0.30 eV off (root mean square), and 0.19 eV too low on average. The difference between two contacts on one crystal was 0.22 eV off, which is worse than the 0.17 eV of predicting none, though the difference between two semiconductors under one metal did beat that. These compounds, the ordered alloys and interface energies are unchecked. So these values are this method's, and aren't known to be a real contact's.", "properties": {}}, "notes": ["every interface is clean and at 0 K; the search lets the outer 3 to 4 Å of each crystal mix, which for a reactive metal can take up most or all of the contact, as that may be only 11 Å thick", "the search is short and can miss the lowest arrangement, and the barriers have no image lowering or band bending", "the k-mesh is shifted to leave out the zone's centre, so states at a band's very edge aren't sampled; a negative barrier means that the Fermi level lies in the band, and its size is rough", "VASP supplied the band edges' small steps from the k-mesh to the true extrema, and the spin–orbit shift", "the two mixed elements' chemical potentials differ as the energies of formation of CdTe and ZnTe do, or as nearly as the contact allows", "CdZnTe₂ is an ordered crystal, which stands for the alloy with equal parts", "a parent compound's calculated gap is 0.2 to 0.4 eV too narrow, so this crystal's is probably narrower than the real alloy's", "the comparison with measurements above has no II–VI crystal; in a separate one, electron barriers on ZnS, ZnTe and CdTe were nearly 0.4 eV too low"], "caution": "Some of these results are doubtful; see the notes after them.", "electron_barrier_eV": 0.71, "hole_barrier_eV": 0.77, "hse06_band_gap_eV": 1.48, "interface_energy_J_per_m2": -0.07, "interface_energy_with_no_reservoir_J_per_m2": 0.37, "values_are": "means over the cells", "cells_without_a_result": 0, "barrier_standard_error_eV": 0.11, "barrier_standard_error_is": "from the difference between a cell's two interfaces", "chemical_potentials_against_the_elements_eV": {"Cd": -0.56, "Zn": -0.56, "Te": -0.56, "Zr": -0.23, "Ni": -0.47}, "cells": [{"contact_face": "(001)", "contact_strains_percent": [-2.4, -2.4], "area_angstrom2": 39.9, "formula": "Cd8Ni10Te18Zn7Zr22", "electron_barrier_eV": 0.66, "hole_barrier_eV": 0.82, "interface_energy_J_per_m2": -0.0, "rough_electron_barriers_at_the_semiconductors_upper_and_lower_faces_from_the_field_in_its_middle_eV": [0.8, 0.51], "depth_of_the_deepest_atom_whose_bonding_differs_from_the_bulks_angstrom": 3.4, "k_mesh": [4, 4, 1], "largest_force_eV_per_angstrom": 0.078, "relaxation_settled": true, "thickest_mixed_layer_angstrom": 0.6, "contact_atoms": 32, "contact_atoms_over_3.6_angstrom_from_the_semiconductors": 20, "structure_from_the_learned_potential": {"lattice_angstrom": [[4.468, 4.468, 0.0], [-4.468, 4.468, 0.0], [0.151, 1.275, 41.037]], "species": ["Ni", "Ni", "Zr", "Zr", "Zr", "Zr", "Ni", "Ni", "Te", "Te", "Zr", "Cd", "Cd", "Te", "Te", "Zn", "Zn", "Te", "Te", "Cd", "Cd", "Te", "Te", "Zn", "Zn", "Te", "Te", "Cd", "Cd", "Te", "Te", "Zn", "Zn", "Te", "Te", "Cd", "Cd", "Te", "Te", "Zn", "Zr", "Te", "Te", "Zr", "Zr", "Zr", "Zr", "Ni", "Ni", "Zr", "Zr", "Zr", "Zr", "Ni", "Ni", "Zr", "Zr", "Zr", "Zr", "Ni", "Ni", "Zr", "Zr", "Zr", "Zr"], "cartesian_positions_angstrom": [[-2.444, 3.072, -16.367], [2.094, 3.064, -16.392], [-0.162, 3.76, -15.081], [-3.173, 5.365, -15.055], [-0.17, 6.783, -15.027], [2.717, 5.307, -14.935], [-2.396, 3.059, -13.681], [2.007, 3.039, -13.405], [-0.149, 8.564, -12.71], [-1.406, 5.182, -12.656], [-0.238, 2.447, -12.217], [1.437, 5.433, -12.086], [2.247, 3.006, -10.486], [0.197, 6.68, -9.36], [-0.23, 2.224, -9.296], [0.033, -0.062, -7.841], [-0.031, 4.524, -7.834], [2.234, 4.468, -6.376], [-2.234, 4.468, -6.376], [2.234, 2.234, -4.653], [2.234, 6.702, -4.653], [0.0, 6.702, -2.929], [0.0, 2.234, -2.929], [0.0, 0.0, -1.464], [0.0, 4.468, -1.464], [2.234, 4.468, 0.0], [-2.234, 4.468, 0.0], [2.234, 2.234, 1.724], [2.234, 6.702, 1.724], [0.0, 6.702, 3.447], [0.0, 2.234, 3.447], [0.0, 0.0, 4.912], [0.0, 4.468, 4.912], [2.234, 4.468, 6.376], [-2.234, 4.468, 6.376], [2.077, 2.238, 8.098], [2.402, 6.706, 8.1], [0.002, 6.82, 9.699], [0.004, 1.995, 9.98], [0.002, 4.407, 10.721], [-0.074, 6.599, 12.588], [2.094, 4.402, 12.966], [-2.203, 4.409, 12.993], [-1.628, 2.109, 15.039], [1.555, 2.216, 15.053], [-0.087, 5.068, 15.182], [0.023, 8.178, 15.194], [2.231, 4.351, 16.598], [-2.285, 4.358, 16.623], [-0.033, 3.588, 17.803], [1.456, 6.579, 17.842], [-1.508, 6.596, 17.854], [-0.026, 0.667, 17.844], [2.204, 4.352, 19.249], [-2.26, 4.348, 19.257], [-0.031, 5.088, 20.582], [1.456, 2.115, 20.592], [-1.509, 2.109, 20.588], [-0.024, 8.064, 20.587], [-2.266, 4.341, 21.958], [2.213, 4.347, 21.948], [-0.024, 0.658, 23.313], [1.438, 6.574, 23.326], [-1.484, 6.574, 23.311], [-0.036, 3.565, 23.3]]}, "structure_relaxed_in_r2scan": {"lattice_angstrom": [[4.468, 4.468, 0.0], [-4.468, 4.468, 0.0], [0.129, 1.246, 41.103]], "species": ["Ni", "Ni", "Zr", "Zr", "Zr", "Zr", "Ni", "Ni", "Te", "Te", "Zr", "Cd", "Cd", "Te", "Te", "Zn", "Zn", "Te", "Te", "Cd", "Cd", "Te", "Te", "Zn", "Zn", "Te", "Te", "Cd", "Cd", "Te", "Te", "Zn", "Zn", "Te", "Te", "Cd", "Cd", "Te", "Te", "Zn", "Zr", "Te", "Te", "Zr", "Zr", "Zr", "Zr", "Ni", "Ni", "Zr", "Zr", "Zr", "Zr", "Ni", "Ni", "Zr", "Zr", "Zr", "Zr", "Ni", "Ni", "Zr", "Zr", "Zr", "Zr"], "cartesian_positions_angstrom": [[-2.381, 3.069, -16.436], [2.108, 3.063, -16.611], [-0.062, 3.758, -15.096], [-3.106, 5.396, -15.09], [-0.157, 6.769, -15.062], [2.806, 5.312, -15.05], [-2.386, 3.043, -13.775], [2.041, 2.96, -13.22], [-0.112, 8.58, -12.788], [-1.322, 5.118, -12.676], [-0.222, 2.435, -12.225], [1.49, 5.414, -12.218], [2.277, 2.974, -10.489], [0.228, 6.692, -9.35], [-0.224, 2.206, -9.302], [0.027, -0.079, -7.831], [-0.034, 4.532, -7.847], [2.234, 4.468, -6.376], [-2.234, 4.468, -6.376], [2.234, 2.234, -4.653], [2.234, 6.702, -4.653], [0.0, 6.702, -2.929], [0.0, 2.234, -2.929], [0.0, 0.0, -1.464], [0.0, 4.468, -1.464], [2.234, 4.468, 0.0], [-2.234, 4.468, 0.0], [2.234, 2.234, 1.724], [2.234, 6.702, 1.724], [0.0, 6.702, 3.447], [0.0, 2.234, 3.447], [0.0, 0.0, 4.912], [0.0, 4.468, 4.912], [2.234, 4.468, 6.376], [-2.234, 4.468, 6.376], [2.076, 2.238, 8.104], [2.382, 6.706, 8.103], [-0.005, 6.821, 9.704], [-0.006, 2.014, 9.955], [-0.001, 4.402, 10.788], [-0.003, 6.663, 12.622], [2.116, 4.414, 12.912], [-2.146, 4.414, 12.915], [-1.66, 2.151, 14.999], [1.627, 2.161, 14.99], [-0.028, 5.016, 15.114], [-0.009, 8.155, 15.183], [2.218, 4.338, 16.574], [-2.259, 4.35, 16.579], [-0.02, 3.571, 17.826], [1.469, 6.56, 17.837], [-1.508, 6.558, 17.84], [-0.027, 0.622, 17.835], [2.217, 4.331, 19.238], [-2.262, 4.336, 19.253], [-0.015, 5.089, 20.564], [1.451, 2.101, 20.575], [-1.495, 2.101, 20.568], [-0.019, 8.041, 20.59], [-2.256, 4.338, 21.953], [2.227, 4.333, 21.895], [-0.009, 0.648, 23.342], [1.459, 6.565, 23.296], [-1.472, 6.551, 23.302], [-0.026, 3.554, 23.298]]}}, {"contact_face": "(211)", "contact_strains_percent": [-1.8, -6.2], "area_angstrom2": 79.8, "formula": "Cd16Ni19Te38Zn16Zr43", "electron_barrier_eV": 0.75, "hole_barrier_eV": 0.72, "interface_energy_J_per_m2": -0.13, "rough_electron_barriers_at_the_semiconductors_upper_and_lower_faces_from_the_field_in_its_middle_eV": [0.92, 0.58], "k_mesh": [4, 4, 1], "largest_force_eV_per_angstrom": 0.089, "relaxation_settled": true, "thickest_mixed_layer_angstrom": 2.6, "contact_atoms": 62, "contact_atoms_over_3.6_angstrom_from_the_semiconductors": 35, "structure_from_the_learned_potential": {"lattice_angstrom": [[-8.936, 0.0, 0.0], [-4.468, -8.936, 0.0], [3.599, -1.761, 41.883]], "species": ["Zr", "Zr", "Zr", "Zr", "Zr", "Zr", "Zr", "Zr", "Ni", "Ni", "Te", "Ni", "Zr", "Zr", "Zr", "Ni", "Zr", "Te", "Te", "Te", "Zr", "Te", "Cd", "Cd", "Cd", "Cd", "Te", "Te", "Te", "Te", "Zn", "Zn", "Zn", "Zn", "Te", "Te", "Te", "Te", "Cd", "Cd", "Cd", "Cd", "Te", "Te", "Te", "Te", "Zn", "Zn", "Zn", "Zn", "Te", "Te", "Te", "Te", "Cd", "Cd", "Cd", "Cd", "Te", "Te", "Te", "Te", "Zn", "Zn", "Zn", "Zn", "Te", "Te", "Te", "Te", "Cd", "Cd", "Cd", "Cd", "Te", "Te", "Te", "Te", "Zn", "Zn", "Te", "Te", "Zn", "Te", "Zr", "Te", "Zr", "Zr", "Te", "Zr", "Zr", "Zr", "Zn", "Ni", "Ni", "Zr", "Zr", "Ni", "Zr", "Zr", "Zr", "Zr", "Zr", "Ni", "Ni", "Zr", "Ni", "Ni", "Zr", "Zr", "Zr", "Zr", "Zr", "Zr", "Zr", "Zr", "Ni", "Ni", "Ni", "Ni", "Zr", "Zr", "Zr", "Zr", "Zr", "Zr", "Zr", "Zr", "Ni", "Ni", "Ni", "Ni"], "cartesian_positions_angstrom": [[-7.246, -0.77, -17.215], [-5.014, -5.155, -17.206], [-8.032, -6.525, -16.769], [-11.13, -6.575, -16.584], [-1.344, -2.086, -16.667], [-4.457, -2.023, -16.582], [-4.922, -8.046, -16.282], [-7.265, -3.438, -16.047], [-9.423, -8.559, -16.012], [-2.839, -4.089, -16.012], [-6.232, -5.952, -14.659], [-8.879, -1.657, -14.594], [-9.796, -4.374, -14.442], [-7.186, -8.895, -14.352], [-6.31, -0.839, -14.038], [-2.437, -2.398, -14.086], [-4.564, -3.756, -14.017], [-9.57, -7.159, -13.818], [-4.316, -8.336, -13.352], [-7.464, -3.335, -12.92], [-9.816, -1.773, -12.01], [-2.481, -4.283, -12.0], [-3.966, -1.333, -11.975], [-6.784, -8.061, -10.886], [-11.135, -7.509, -10.896], [-6.614, -1.38, -10.733], [-4.551, -6.784, -9.422], [-8.878, -6.72, -9.385], [-8.975, -2.186, -9.258], [-4.366, -2.213, -9.202], [-8.92, -4.506, -7.844], [-4.477, -4.555, -7.876], [-4.468, 0.045, -7.815], [-0.003, 0.064, -7.792], [-2.234, -4.468, -6.376], [-6.702, -4.468, -6.376], [-6.702, 0.0, -6.376], [-2.234, 0.0, -6.376], [-11.169, -6.702, -4.653], [-6.702, -6.702, -4.653], [-6.702, -2.234, -4.653], [-2.234, -2.234, -4.653], [-8.936, -6.702, -2.929], [-4.468, -6.702, -2.929], [-4.468, -2.234, -2.929], [-8.936, -2.234, -2.929], [-8.936, -4.468, -1.464], [-4.468, -4.468, -1.464], [-4.468, 0.0, -1.464], [0.0, 0.0, -1.464], [-2.234, -4.468, 0.0], [-6.702, -4.468, 0.0], [-6.702, 0.0, 0.0], [-2.234, 0.0, 0.0], [-11.169, -6.702, 1.724], [-6.702, -6.702, 1.724], [-6.702, -2.234, 1.724], [-2.234, -2.234, 1.724], [-8.936, -6.702, 3.447], [-4.468, -6.702, 3.447], [-4.468, -2.234, 3.447], [-8.936, -2.234, 3.447], [-8.936, -4.468, 4.912], [-4.468, -4.468, 4.912], [-4.468, 0.0, 4.912], [0.0, 0.0, 4.912], [-2.234, -4.468, 6.376], [-6.702, -4.468, 6.376], [-6.702, 0.0, 6.376], [-2.234, 0.0, 6.376], [-11.005, -6.689, 8.103], [-6.85, -6.692, 8.124], [-6.578, -2.224, 8.105], [-2.354, -2.228, 8.086], [-8.946, -7.234, 9.862], [-4.45, -2.084, 9.882], [-8.949, -2.228, 9.751], [-4.452, -6.721, 9.714], [-4.432, -4.404, 10.882], [-13.206, -8.921, 10.972], [-10.974, -4.382, 12.238], [-6.83, -4.581, 12.29], [-9.123, -6.484, 12.365], [-6.576, -0.694, 12.606], [-8.821, -2.566, 12.734], [-1.858, -0.313, 13.443], [-7.067, -6.528, 14.452], [-4.607, -0.073, 14.566], [-4.294, -5.502, 14.611], [-12.646, -8.367, 14.781], [-2.682, -2.981, 14.776], [-6.197, -2.984, 14.834], [-9.912, -6.378, 14.831], [-9.158, -2.079, 15.268], [-10.749, -8.371, 16.438], [-8.567, -4.294, 16.439], [-1.806, -0.098, 16.557], [-4.181, -3.872, 16.669], [-5.73, -5.909, 17.148], [-11.466, -5.899, 17.122], [-7.746, -1.368, 17.28], [-4.594, -1.481, 17.254], [-8.513, -7.212, 17.404], [-4.064, -7.939, 17.79], [-6.338, -3.466, 17.829], [-1.778, -2.809, 17.792], [-6.203, -7.624, 19.116], [-8.41, -3.171, 19.185], [-10.62, -8.274, 19.311], [-3.958, -3.872, 19.414], [-9.92, -5.229, 19.732], [-3.201, -0.716, 19.805], [-9.093, -0.75, 19.974], [-6.861, -5.225, 19.958], [-3.914, -6.604, 20.278], [-6.128, -2.095, 20.294], [-8.38, -7.266, 20.492], [-1.659, -2.828, 20.571], [-10.492, -6.916, 21.823], [-3.798, -2.474, 21.85], [-6.045, -7.64, 22.11], [-8.278, -3.15, 22.114], [-5.317, -4.534, 22.469], [-7.527, -0.036, 22.441], [-4.467, -0.065, 22.619], [-2.246, -4.542, 22.598], [-8.199, -5.912, 23.003], [-1.521, -1.405, 23.03], [-3.766, -6.57, 23.247], [-5.999, -2.131, 23.204], [-5.934, -6.262, 24.64], [-8.103, -1.756, 24.617]]}, "structure_relaxed_in_r2scan": {"lattice_angstrom": [[-8.936, 0.0, 0.0], [-4.468, -8.936, 0.0], [3.548, -1.74, 41.889]], "species": ["Zr", "Zr", "Zr", "Zr", "Zr", "Zr", "Zr", "Zr", "Ni", "Ni", "Te", "Ni", "Zr", "Zr", "Zr", "Ni", "Zr", "Te", "Te", "Te", "Zr", "Te", "Cd", "Cd", "Cd", "Cd", "Te", "Te", "Te", "Te", "Zn", "Zn", "Zn", "Zn", "Te", "Te", "Te", "Te", "Cd", "Cd", "Cd", "Cd", "Te", "Te", "Te", "Te", "Zn", "Zn", "Zn", "Zn", "Te", "Te", "Te", "Te", "Cd", "Cd", "Cd", "Cd", "Te", "Te", "Te", "Te", "Zn", "Zn", "Zn", "Zn", "Te", "Te", "Te", "Te", "Cd", "Cd", "Cd", "Cd", "Te", "Te", "Te", "Te", "Zn", "Zn", "Te", "Te", "Zn", "Te", "Zr", "Te", "Zr", "Zr", "Te", "Zr", "Zr", "Zr", "Zn", "Ni", "Ni", "Zr", "Zr", "Ni", "Zr", "Zr", "Zr", "Zr", "Zr", "Ni", "Ni", "Zr", "Ni", "Ni", "Zr", "Zr", "Zr", "Zr", "Zr", "Zr", "Zr", "Zr", "Ni", "Ni", "Ni", "Ni", "Zr", "Zr", "Zr", "Zr", "Zr", "Zr", "Zr", "Zr", "Ni", "Ni", "Ni", "Ni"], "cartesian_positions_angstrom": [[-7.231, -0.79, -17.228], [-5.024, -5.159, -17.22], [-8.068, -6.53, -16.761], [-11.134, -6.564, -16.637], [-1.345, -2.082, -16.659], [-4.472, -2.04, -16.591], [-4.931, -8.062, -16.311], [-7.245, -3.391, -16.049], [-9.446, -8.561, -16.029], [-2.854, -4.072, -15.988], [-6.234, -5.959, -14.687], [-8.854, -1.636, -14.638], [-9.752, -4.356, -14.476], [-7.254, -8.909, -14.381], [-6.296, -0.84, -14.007], [-2.398, -2.404, -14.081], [-4.547, -3.76, -13.977], [-9.585, -7.151, -13.859], [-4.33, -8.325, -13.398], [-7.392, -3.385, -12.902], [-9.739, -1.761, -12.071], [-2.438, -4.218, -12.003], [-3.938, -1.317, -11.95], [-6.759, -8.123, -10.843], [-11.107, -7.568, -10.919], [-6.643, -1.411, -10.654], [-4.539, -6.768, -9.448], [-8.86, -6.707, -9.398], [-9.037, -2.184, -9.257], [-4.39, -2.231, -9.182], [-8.926, -4.51, -7.848], [-4.483, -4.564, -7.869], [-4.472, 0.055, -7.824], [-0.002, 0.089, -7.805], [-2.234, -4.468, -6.376], [-6.702, -4.468, -6.376], [-6.702, 0.0, -6.376], [-2.234, 0.0, -6.376], [-11.169, -6.702, -4.653], [-6.702, -6.702, -4.653], [-6.702, -2.234, -4.653], [-2.234, -2.234, -4.653], [-8.936, -6.702, -2.929], [-4.468, -6.702, -2.929], [-4.468, -2.234, -2.929], [-8.936, -2.234, -2.929], [-8.936, -4.468, -1.464], [-4.468, -4.468, -1.464], [-4.468, 0.0, -1.464], [0.0, 0.0, -1.464], [-2.234, -4.468, 0.0], [-6.702, -4.468, 0.0], [-6.702, 0.0, 0.0], [-2.234, 0.0, 0.0], [-11.169, -6.702, 1.724], [-6.702, -6.702, 1.724], [-6.702, -2.234, 1.724], [-2.234, -2.234, 1.724], [-8.936, -6.702, 3.447], [-4.468, -6.702, 3.447], [-4.468, -2.234, 3.447], [-8.936, -2.234, 3.447], [-8.936, -4.468, 4.912], [-4.468, -4.468, 4.912], [-4.468, 0.0, 4.912], [0.0, 0.0, 4.912], [-2.234, -4.468, 6.376], [-6.702, -4.468, 6.376], [-6.702, 0.0, 6.376], [-2.234, 0.0, 6.376], [-11.016, -6.688, 8.108], [-6.847, -6.691, 8.121], [-6.567, -2.223, 8.11], [-2.341, -2.228, 8.08], [-8.943, -7.24, 9.85], [-4.429, -2.094, 9.878], [-8.943, -2.227, 9.738], [-4.457, -6.712, 9.714], [-4.373, -4.404, 10.907], [-13.144, -8.916, 10.948], [-10.891, -4.442, 12.239], [-6.834, -4.581, 12.296], [-9.081, -6.585, 12.386], [-6.556, -0.691, 12.59], [-8.805, -2.549, 12.756], [-1.858, -0.33, 13.488], [-7.002, -6.531, 14.472], [-4.593, -0.044, 14.585], [-4.248, -5.515, 14.63], [-12.649, -8.391, 14.788], [-2.666, -2.971, 14.726], [-6.189, -2.979, 14.802], [-9.889, -6.368, 14.861], [-9.175, -2.043, 15.23], [-10.735, -8.404, 16.428], [-8.522, -4.28, 16.408], [-1.858, -0.09, 16.611], [-4.167, -3.854, 16.662], [-5.679, -5.931, 17.156], [-11.472, -5.932, 17.169], [-7.774, -1.375, 17.28], [-4.639, -1.489, 17.296], [-8.501, -7.195, 17.417], [-4.071, -7.955, 17.844], [-6.342, -3.491, 17.838], [-1.785, -2.829, 17.772], [-6.234, -7.625, 19.124], [-8.433, -3.183, 19.166], [-10.606, -8.286, 19.364], [-3.958, -3.875, 19.415], [-9.931, -5.243, 19.734], [-3.22, -0.724, 19.809], [-9.106, -0.715, 19.972], [-6.845, -5.188, 19.961], [-3.936, -6.579, 20.298], [-6.14, -2.066, 20.319], [-8.374, -7.235, 20.501], [-1.658, -2.816, 20.561], [-10.53, -6.915, 21.835], [-3.838, -2.48, 21.842], [-6.048, -7.654, 22.127], [-8.284, -3.152, 22.112], [-5.348, -4.552, 22.516], [-7.581, -0.041, 22.471], [-4.505, -0.037, 22.6], [-2.252, -4.505, 22.586], [-8.232, -5.893, 22.981], [-1.565, -1.4, 22.999], [-3.787, -6.523, 23.26], [-6.024, -2.107, 23.21], [-5.994, -6.252, 24.635], [-8.167, -1.76, 24.609]]}}], "notes_on_the_results": {"notes": ["in cells 1 and 2 the two interfaces together are rich in the semiconductor's anions, as the search could choose among a face's endings and add atoms; a real contact with fewer to draw on could have another barrier", "in 1 of its 2 cells the two crystals have mixed, so the interface isn't abrupt: the barrier there is that of the mixed layer found, and not of the contact's own crystal and face, and the interface energy includes the heat of that reaction, as far as this thin cell and short search let it go", "the search could add or remove atoms at the chemical potentials given, as if from a reservoir, and the interface energy includes what that gained; had the two crystals been their only source, with pure elements left over or the alloy's proportions shifted, the same cells would give 0.37 J/m², or less if those elements reacted in turn", "along (001) this ordered alloy is a stack of pure planes, and the search tried only three of each face's four endings, so which parent compound's layer meets the contact, and a surplus of up to a plane, may come from that limit or from only a slight preference"]}, "run_times": ["structure search with the learned potential PET-MAD, 2 runs (65 to 132 atoms): 516 to 1,132 s each on 16 vCPUs (AMD EPYC).", "r²SCAN relaxation in our DFT code, 2 runs (65 to 132 atoms): 112 to 182 s each on 16 vCPUs (AMD EPYC).", "r²SCAN single point in our DFT code (65 atoms): 210 s on 16 vCPUs (Intel Xeon).", "r²SCAN single point in our DFT code (132 atoms): 172 s on 60 vCPUs (AMD EPYC)."]}